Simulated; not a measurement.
{"fragment": "RhCl(PF3)2", "formula": "RhP2ClF6", "covered_by": "B*, 37 in the cell, or 23.5 a nm²", "face": "Rh(111)", "about": "Part of a network of reactions for the thermal atomic layer deposition of Rh on itself. The slab was cut from the crystal at rev-vdW-DF2's lattice (a = 3.811 Å), and is 6.6 Å thick, with its lowest 50% of atoms held. In rev-vdW-DF2's tests of this slab with Cl, CO and an adatom, a finer k-mesh than the energies' moved an energy of adsorption by up to 0.01 eV (0.6%), a wider cell (where the site was the same) by 0.04 eV (2.1%), and more held layers by 0.06 eV (3.0%), where the percentages are of those energies' mean size. The clean slab has no moment in rev-vdW-DF2, but r²SCAN+rVV10 has a magnetic state that is 3 meV an atom lower, which isn't used.", "method": "Plane-wave PAW DFT in our DFT code. rev-vdW-DF2 made the structures and vibrations, from starts that learned potentials proposed, and r²SCAN+rVV10, optB88-vdW and RPBE are single points on those structures. optB88-vdW is close kin to rev-vdW-DF2, so their agreement shows little. RPBE has no dispersion, so it binds large fragments too weakly, to the slab and to each other. A star marks what is adsorbed. Energies are electronic, with no zero-point energy unless they say so. PET-MAD ran with D3 dispersion. The slab is Rh100, with its lowest 50 atoms held, in a cell of 1.57 nm² by 25 Å, with a dipole correction. Its k-mesh is 2×2 shifted for structures and 3×3 for energies, which are extrapolated from a Gaussian smearing of 0.2 eV. Each energy had a search for lower electronic states. rev-vdW-DF2's also tested for a magnet, and the other methods have spin only where it found one. In a bond or a structure the slab's atoms are marked (s) and the layer's (l), and z is from the slab's highest atom under the layer alone. Atoms count as bonded within 1.22 times the sum of their covalent radii plus 0.1 Å, and hollows of different stacking aren't told apart. Wavenumbers are with the slab held still, so by the reduced mass the stretch of a bond to one of its atoms is too low, by up to about half where that atom is much the lighter. The layer is held still too, so the stretch of a heavy atom's bond to one of its light atoms can be several times too low. The layer serves as the surface. Its atoms stay near their places in the lowest arrangement found in which all touch the slab, and none of the slab's moves by over about 1.8 Å. Each energy is taken against that layer alone. Whatever the equation names is added to the whole layer. Whether such a layer would form, or last at a process's temperature, isn't tested here.", "the_layer_alone_in_rev-vdW-DF2": {"copies_by_their_bonds": {"B to 3 Rh": 19, "B to 2 Rh": 11, "B to 1 Rh": 7}, "contacts_of_bonding_length_between_copies": {"B–B": 61}}, "known_errors": ["Against 9 binding energies of H, O and small molecules on Ru, Rh and Ir, derived from measurements, the mean absolute error was 0.33 eV (29% of the mean size) in rev-vdW-DF2, 0.49 (43%) in r²SCAN+rVV10, 0.33 (29%) in optB88-vdW and 0.29 (25%) in RPBE. In rev-vdW-DF2, all of them were too strong. RPBE's error is mostly that of NH₃ and two alkanes, which it binds too weakly or not at all. In rev-vdW-DF2, 7 differences between them of over 0.2 eV (0.61 on average) were 25% off, and 100% had the right sign. So rev-vdW-DF2 missed our pass mark (0.2 eV and 25%, with differences under 50% off and 85% right in sign). Trends between faces are barely tested. No measured case had a halogen, a precursor or a large ligand, or was on Mo or a compound.", "In all 26 whole reactions that were checked against tabulated enthalpies (of metal halides, carbonyls and RuO₄), all four methods put the way from the gaseous precursor to the film too far uphill, by a mean 1.6 to 1.9 eV a molecule (47% to 57% of the mean size). Their spread doesn't show this error, and how it's shared among the steps is unknown.", "That check is of clean faces. Among spectators only two values were checked, water's binding among O on Ru and CO's barrier to burning among O on Rh (with 0.44 of a layer, against the measured 0.5), and the mean absolute error was 0.18 eV (20% of the mean size) in rev-vdW-DF2, 0.33 (37%) in r²SCAN+rVV10, 0.18 (21%) in optB88-vdW and 0.27 (30%) in RPBE. These are too few for a pass.", "A lower arrangement may exist. A fragment that is no step's reactant has seldom had such a start.", "Of 161 random states and tops on covered faces, a search twice as long from another seed found one lower by over 0.1 eV for 29 (18%), by 1.12 eV at most, and only a higher one for 25. It found one for 1 of the 2 that had none.", "In 14 random cases with no spin in the narrower cells, VASP's r²SCAN+rVV10 gave the saddles' heights over their two ends within 0.008 eV of this program's on average (1.0% of their mean size), and 0.04 eV at worst."], "search": "The learned potential PET-MAD relaxed 112 starts, and then 96 changes to the lowest. The starts brought the free molecule down onto the layer, and as that could bond its centre to the surface, 72 more were docked. Another learned potential relaxed the lowest again, with more starts. DFT relaxed 4 of the proposed structures.", "reaction": "RhCl(PF3)2(g) → RhCl(PF3)2*", "its_energy_eV": {"covered": {"rev-vdW-DF2": -4.15, "r²SCAN+rVV10": -4.31, "optB88-vdW": -4.17, "RPBE": -2.58, "range": "1.73 eV, 45% of their mean size (0.16 eV without RPBE)", "signs": "agree"}}, "in_rev-vdW-DF2": {"bonded": "Rh to 4 B and 1 Rh; Cl to 1 B", "bonds_to_the_slab_Å": {"Rh1–B(l)": [2.17, 2.18, 2.29, 2.39], "Rh1–Rh(s)": [2.95], "Cl2–B(l)": [1.82]}, "own_bonds_Å": {"Rh1–P4": 2.31, "F3–P4": 1.57, "P4–F5": 1.58, "P4–F6": 1.57, "Rh1–P8": 2.23, "F7–P8": 1.57, "P8–F9": 1.57, "P8–F10": 1.57}, "bader_charge_e": -0.47, "bader_charges_e": {"Rh1": -0.03, "Cl2": -0.62, "F3": -0.79, "P4": 2.44, "F5": -0.79, "F6": -0.8, "F7": -0.8, "P8": 2.49, "F9": -0.78, "F10": -0.79}, "work_function_eV": {"the_layer_alone": 5.3, "with_it": 5.14}, "structure_Å": "Rh1 0.00 0.00 2.74; Cl2 -1.70 -2.33 3.40; F3 1.72 -2.31 4.57; P4 1.54 -0.78 4.27; F5 1.29 -0.30 5.76; F6 3.05 -0.35 4.17; F7 -2.34 2.03 4.03; P8 -1.08 1.14 4.32; F9 -1.64 0.32 5.54; F10 -0.24 2.21 5.11; Rh(s) -0.14 -0.71 -0.12; B(l) -1.53 0.17 1.19; B(l) 1.11 -1.56 1.30; B(l) -0.40 1.71 1.45; B(l) 1.30 1.72 1.96; B(l) -1.71 -3.44 1.96"}, "notes": ["So that value says nothing of the layer's effect, and isn't given."], "doubts": ["Some of these results are doubtful; see the notes after them."], "notes_on_the_results": {"doubts": ["RhCl(PF3)2* moves distant atoms of the slab or the layer by up to 0.97 Å, so its energy may include a change of the face itself.", "On PET-MAD 19 of 112 starts of RhCl(PF3)2* broke up, so it may split as it lands. Its state is only the lowest that stayed whole."]}, "run_times": ["a search for a fragment's layers with the learned potential PET-MAD (137 atoms): 9,647 s on 16 vCPUs (Intel Xeon).", "anneals by molecular dynamics, and relaxations with a learned potential, and not DFT (137 atoms): 132 s on one shared H100.", "relaxations with a learned potential, and not DFT, 2 runs (137 to 147 atoms): 2 to 56 s each on one shared H100.", "rev-vdW-DF2 relaxation of a slab in our DFT code, 9 runs (137 to 147 atoms): 223 to 2,198 s each on 16 vCPUs (AMD EPYC, Intel Xeon).", "rev-vdW-DF2 single point on a slab in our DFT code, with a search for lower electronic states, 4 runs (137 to 147 atoms): 209 to 3,332 s each on 16 vCPUs (AMD EPYC, Intel Xeon).", "a search for a fragment's poses with the learned potential PET-MAD (147 atoms): 2,231 s on 16 vCPUs (AMD EPYC).", "r²SCAN+rVV10 single point on a slab in our DFT code, with a search for lower electronic states, 2 runs (137 to 147 atoms): 360 to 540 s each on 16 vCPUs (AMD EPYC).", "optB88-vdW single point on a slab in our DFT code, with a search for lower electronic states, 2 runs (137 to 147 atoms): 192 to 296 s each on 16 vCPUs (AMD EPYC, Intel Xeon).", "RPBE single point on a slab in our DFT code, with a search for lower electronic states, 2 runs (137 to 147 atoms): 142 to 196 s each on 16 vCPUs (Intel Xeon).", "rev-vdW-DF2 force constants of an adsorbate by finite differences in our DFT code, 2 runs (147 atoms): 1,288 to 1,488 s each on 16 vCPUs (AMD EPYC)."]}